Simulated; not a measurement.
{"material": "amorphous Tm₀.₆Ga₀.₄O₁.₅ on InGaAs₂", "family": "amorphous insulators on silicon, germanium and other cubic channels", "design": {"channel": "InGaAs2", "host": "Tm", "guest": "Ga", "share": 0.4, "nitrogen": 0}, "what": "one cell of amorphous Tm₀.₆Ga₀.₄O₁.₅", "formula": "Ga17Tm25O63", "method": "Quenched from the melt with the learned potential PET-MAD, which also gave the vibrations, and relaxed with its cell in r²SCAN (our DFT code). The gap with vibrations is from one snapshot, so its difference from the gap at rest is noisy. A gap is at Γ. It passes over one filled level for every 20 anions, and up to as many empty ones that are spread over fewer than ten atoms. The optical permittivity is from r²SCAN in VASP.", "check_against_measurements": {"summary": "This method failed its check, against internal photoemission from one group on 12 channels and photoemission from seven groups on silicon. Between channels, a change in the insulator's conduction edge over the channel's valence edge was 0.68 eV off (root mean square), where 0.5 was allowed and predicting no change gives 0.70. A change of insulator was 0.69 eV off for electrons, against 0.64, and 0.87 for holes, against 0.92. Without silica, both were about twice as far off as predicting no change. Against internal photoemission, the conduction edges of insulators other than silica lay 0.5 eV too low on silicon, on average, and 0.5 eV too high on germanium. Barriers for holes were 0.7 eV too high on average, and Al₂O₃'s and HfO₂'s on silicon 0.9 to 2.3 eV too high. Nine of the alloy channels weren't compared, SiGe among them. The channel's gap, which the barrier for electrons subtracts, is unchecked, as are the density, the permittivity and the bonds.", "properties": {}}, "known_limit": "Where our DFT code holds a lanthanide's 4f shell in the core, it uses pslibrary's PAW files with an added f projector. That projector was set by agreement with VASP, so a repeat in VASP isn't wholly independent.", "caveats": ["The learned potential treated Tm as Lu. DFT has Tm with its 4f shell in the core, so the edges leave out any 4f levels.", "By our own rule, a cell is partly crystallised if its cations' strongest Bragg peak is over half a perfect crystal's. Glassy ones have 0.15 to 0.4 of it, and some lie between.", "The hybrid's gaps of these glasses can miss those of real films by about 2 eV either way. Silica's is 9.9 eV against a measured 8.9 (Afanas'ev and Stesmans, 2000)."], "quench_ps": 14.7, "partly_crystallised": false, "density_g_cm3": 7.542, "optical_permittivity_zz": 3.634, "gap_ev": {"r2scan": 3.389, "hse06": 4.472, "dielectric_dependent_pbe0": 5.453, "dielectric_dependent_pbe0_with_vibrations": 5.139}, "cations": {"Ga": {"anions_around": 4.294, "median_bond_angstrom": 1.858}, "Tm": {"anions_around": 6.44, "median_bond_angstrom": 2.249}}, "largest_force_left_ev_angstrom": 0.028, "structure_from_learned_potential": {"lattice_angstrom": [[11.21, 0.0, 0.0], [0.0, 11.21, 0.0], [0.0, 0.0, 11.21]], "sites_fractional": [["O", 0.4401, 0.2357, 0.4355], ["Tm", 0.6246, 0.5319, 0.4799], ["O", 0.0182, 0.9179, 0.056], ["O", 0.9076, 0.693, 0.9921], ["O", 0.5088, 0.9718, 0.5322], ["O", 0.7068, 0.8008, 0.8278], ["Ga", 0.5929, 0.3252, 0.2358], ["Ga", 0.8496, 0.2452, 0.1893], ["Tm", 0.6201, 0.6407, 0.7622], ["Ga", 0.4051, 0.8904, 0.1631], ["Ga", 0.0291, 0.7234, 0.8906], ["Ga", 0.7665, 0.7431, 0.2461], ["Tm", 0.4893, 0.8169, 0.4081], ["O", 0.2677, 0.4585, 0.411], ["O", 0.6625, 0.0948, 0.7058], ["O", 0.3259, 0.8059, 0.5098], ["Ga", 0.7526, 0.7504, 0.9756], ["O", 0.3215, 0.0279, 0.142], ["O", 0.969, 0.1149, 0.8527], ["Tm", 0.1418, 0.3869, 0.2523], ["O", 0.395, 0.7827, 0.0399], ["O", 0.524, 0.5019, 0.6395], ["Tm", 0.3537, 0.1584, 0.2887], ["Ga", 0.946, 0.5552, 0.0869], ["O", 0.5815, 0.7418, 0.5992], ["O", 0.3273, 0.7981, 0.273], ["O", 0.1071, 0.5303, 0.1041], ["O", 0.9826, 0.33, 0.164], ["O", 0.0729, 0.707, 0.4869], ["Tm", 0.0326, 0.2352, 0.6913], ["Tm", 0.8909, 0.4855, 0.7294], ["Ga", 0.9868, 0.6611, 0.3338], ["O", 0.2298, 0.8133, 0.7051], ["Tm", 0.0514, 0.81, 0.6461], ["O", 0.6206, 0.2826, 0.8511], ["O", 0.3661, 0.2043, 0.9558], ["O", 0.2146, 0.9966, 0.8973], ["O", 0.2793, 0.0229, 0.4177], ["Ga", 0.0479, 0.9853, 0.9116], ["O", 0.7277, 0.8321, 0.1165], ["Tm", 0.5756, 0.1493, 0.5314], ["O", 0.7328, 0.1045, 0.4343], ["Tm", 0.1802, 0.8548, 0.3812], ["Tm", 0.3202, 0.3138, 0.5513], ["O", 0.0094, 0.4036, 0.6082], ["Tm", 0.3201, 0.9712, 0.6044], ["O", 0.7928, 0.2451, 0.0319], ["Ga", 0.8034, 0.2534, 0.4592], ["O", 0.1861, 0.2414, 0.3744], ["O", 0.7068, 0.4772, 0.781], ["Ga", 0.5982, 0.3623, 0.7025], ["O", 0.1009, 0.1499, 0.0706], ["O", 0.6313, 0.0516, 0.9588], ["Tm", 0.2027, 0.5095, 0.8366], ["O", 0.874, 0.7951, 0.3693], ["O", 0.8592, 0.6087, 0.2186], ["O", 0.357, 0.4679, 0.9418], ["O", 0.6644, 0.7096, 0.3739], ["O", 0.9917, 0.8636, 0.8163], ["O", 0.5408, 0.922, 0.2455], ["Ga", 0.1334, 0.1101, 0.4559], ["O", 0.4413, 0.9593, 0.7655], ["O", 0.5514, 0.398, 0.0846], ["O", 0.0304, 0.505, 0.3569], ["O", 0.3623, 0.5689, 0.1772], ["O", 0.1857, 0.6984, 0.9364], ["Tm", 0.9914, 0.2888, 0.9675], ["Tm", 0.3251, 0.8351, 0.8648], ["Tm", 0.3816, 0.655, 0.6215], ["Tm", 0.7711, 0.1481, 0.8541], ["O", 0.2627, 0.5053, 0.6556], ["O", 0.8071, 0.8849, 0.5832], ["Ga", 0.7695, 0.7464, 0.5074], ["Tm", 0.2185, 0.6873, 0.1302], ["O", 0.2039, 0.1672, 0.6098], ["Ga", 0.0157, 0.0341, 0.1654], ["O", 0.7561, 0.3183, 0.3028], ["Ga", 0.3951, 0.5212, 0.3279], ["O", 0.5487, 0.1731, 0.2115], ["O", 0.0559, 0.0113, 0.3217], ["O", 0.1173, 0.3434, 0.8382], ["Ga", 0.3932, 0.3432, 0.0421], ["Tm", 0.4669, 0.6028, 0.0171], ["O", 0.0733, 0.9634, 0.54], ["Tm", 0.6285, 0.9113, 0.6869], ["O", 0.0335, 0.6194, 0.7573], ["O", 0.8537, 0.0794, 0.2067], ["O", 0.0905, 0.7496, 0.2463], ["O", 0.9471, 0.1788, 0.5072], ["O", 0.5412, 0.442, 0.3327], ["O", 0.4668, 0.2515, 0.6731], ["Tm", 0.4976, 0.1325, 0.8373], ["O", 0.4381, 0.6755, 0.8159], ["O", 0.6523, 0.6122, 0.9747], ["O", 0.4528, 0.6246, 0.4408], ["Tm", 0.8906, 0.9955, 0.4405], ["Tm", 0.1181, 0.5249, 0.5212], ["Ga", 0.25, 0.105, 0.0166], ["O", 0.69, 0.3358, 0.5522], ["O", 0.3088, 0.3113, 0.1763], ["O", 0.7891, 0.6018, 0.5819], ["Tm", 0.7076, 0.4129, 0.9622], ["O", 0.8726, 0.3012, 0.7876], ["O", 0.8952, 0.4619, 0.9616], ["Tm", 0.6624, 0.0314, 0.1421]]}, "structure_after_r2scan": {"lattice_angstrom": [[10.991, 0.254, -0.11], [0.254, 11.331, 0.083], [-0.11, 0.083, 11.352]], "sites_fractional": [["O", 0.4394, 0.2375, 0.4319], ["Tm", 0.6273, 0.5289, 0.4793], ["O", 0.0539, 0.9068, 0.0623], ["O", 0.9066, 0.6963, 0.9893], ["O", 0.5101, 0.9754, 0.5338], ["O", 0.7015, 0.7973, 0.8288], ["Ga", 0.5905, 0.3252, 0.2392], ["Ga", 0.8548, 0.2408, 0.1854], ["Tm", 0.6186, 0.6403, 0.7616], ["Ga", 0.4122, 0.8847, 0.1639], ["Ga", 0.0281, 0.7207, 0.8881], ["Ga", 0.7514, 0.7492, 0.2465], ["Tm", 0.4895, 0.8189, 0.413], ["O", 0.2619, 0.4663, 0.409], ["O", 0.6655, 0.0917, 0.7082], ["O", 0.3271, 0.8116, 0.5119], ["Ga", 0.7441, 0.7473, 0.9772], ["O", 0.3375, 0.0302, 0.1412], ["O", 0.9772, 0.1125, 0.8582], ["Tm", 0.1396, 0.3976, 0.2545], ["O", 0.3957, 0.7822, 0.0405], ["O", 0.5246, 0.5069, 0.6367], ["Tm", 0.3523, 0.1574, 0.2893], ["Ga", 0.9403, 0.5593, 0.0857], ["O", 0.5943, 0.7449, 0.5946], ["O", 0.3275, 0.8039, 0.2727], ["O", 0.1037, 0.5407, 0.1137], ["O", 0.9854, 0.3282, 0.1651], ["O", 0.0685, 0.7117, 0.4899], ["Tm", 0.0371, 0.2301, 0.6959], ["Tm", 0.8935, 0.4805, 0.7341], ["Ga", 0.9788, 0.6673, 0.3306], ["O", 0.2291, 0.811, 0.7045], ["Tm", 0.0408, 0.8134, 0.647], ["O", 0.618, 0.2835, 0.8476], ["O", 0.3649, 0.2048, 0.9562], ["O", 0.2243, 0.9987, 0.896], ["O", 0.2772, 0.026, 0.4159], ["Ga", 0.0577, 0.9793, 0.9162], ["O", 0.7191, 0.834, 0.1107], ["Tm", 0.5776, 0.15, 0.5335], ["O", 0.737, 0.1049, 0.4362], ["Tm", 0.1792, 0.8557, 0.3854], ["Tm", 0.313, 0.3145, 0.5423], ["O", 0.01, 0.3967, 0.611], ["Tm", 0.3145, 0.9743, 0.6046], ["O", 0.7991, 0.2459, 0.0281], ["Ga", 0.8064, 0.2513, 0.4558], ["O", 0.1847, 0.2487, 0.3788], ["O", 0.7058, 0.4749, 0.7809], ["Ga", 0.5965, 0.3642, 0.7002], ["O", 0.1025, 0.1415, 0.0727], ["O", 0.632, 0.0585, 0.9585], ["Tm", 0.2041, 0.5077, 0.8307], ["O", 0.8622, 0.8018, 0.3648], ["O", 0.8525, 0.6188, 0.2127], ["O", 0.3572, 0.4629, 0.9423], ["O", 0.6618, 0.7023, 0.3749], ["O", 0.9937, 0.8661, 0.8217], ["O", 0.5486, 0.9173, 0.2513], ["Ga", 0.1275, 0.1167, 0.4537], ["O", 0.4447, 0.9586, 0.7646], ["O", 0.5512, 0.397, 0.0864], ["O", 0.0173, 0.5105, 0.359], ["O", 0.357, 0.575, 0.1782], ["O", 0.1892, 0.6927, 0.933], ["Tm", 0.9958, 0.2873, 0.9696], ["Tm", 0.3297, 0.8325, 0.8609], ["Tm", 0.3711, 0.6531, 0.6192], ["Tm", 0.7743, 0.1478, 0.856], ["O", 0.2592, 0.5039, 0.6507], ["O", 0.8233, 0.8726, 0.5863], ["Ga", 0.7666, 0.7413, 0.5116], ["Tm", 0.2091, 0.7014, 0.1284], ["O", 0.208, 0.1642, 0.6091], ["Ga", 0.022, 0.0254, 0.1645], ["O", 0.7596, 0.3116, 0.2998], ["Ga", 0.3908, 0.5291, 0.3295], ["O", 0.548, 0.176, 0.213], ["O", 0.0537, 0.0123, 0.3228], ["O", 0.1154, 0.3474, 0.8374], ["Ga", 0.3926, 0.3384, 0.0446], ["Tm", 0.4611, 0.5965, 0.0188], ["O", 0.0771, 0.9633, 0.5415], ["Tm", 0.6315, 0.9115, 0.6875], ["O", 0.0299, 0.6199, 0.7565], ["O", 0.855, 0.0746, 0.1944], ["O", 0.0874, 0.7531, 0.2552], ["O", 0.9548, 0.1756, 0.5051], ["O", 0.5406, 0.4435, 0.333], ["O", 0.4666, 0.2561, 0.6676], ["Tm", 0.4949, 0.1348, 0.833], ["O", 0.4342, 0.6691, 0.8118], ["O", 0.6498, 0.6095, 0.9751], ["O", 0.4494, 0.6267, 0.4429], ["Tm", 0.8928, 0.9881, 0.4407], ["Tm", 0.1035, 0.5274, 0.5231], ["Ga", 0.256, 0.1019, 0.0169], ["O", 0.692, 0.3336, 0.5499], ["O", 0.3045, 0.3115, 0.175], ["O", 0.798, 0.5938, 0.5794], ["Tm", 0.7066, 0.4104, 0.9605], ["O", 0.874, 0.2988, 0.792], ["O", 0.8951, 0.4632, 0.9639], ["Tm", 0.6603, 0.0324, 0.1408]]}, "run_times": ["r²SCAN and HSE06 on the channel's crystal in our DFT code (8 atoms): 279 s on 16 vCPUs (AMD EPYC).", "melt, quench and vibrations of the glass with PET-MAD, 6 runs (105 atoms): 3,991 to 8,669 s each on 4 vCPUs (AMD EPYC).", "r²SCAN relaxation of the glass in our DFT code, 6 runs (105 atoms): 223 to 891 s each on 16 vCPUs (AMD EPYC, Intel Xeon).", "levels of the glass in our DFT code, once with HSE06 and twice with dielectric-dependent PBE0, 6 runs (105 atoms): 265 to 707 s each on 16 vCPUs (AMD EPYC, Intel Xeon).", "melt and quench of the insulator on the channel with PET-MAD, 10 runs (250 atoms): 590 to 1,364 s each on 16 vCPUs (AMD EPYC, Intel Xeon).", "r²SCAN relaxation of the stack in our DFT code, 10 runs (250 atoms): 371 to 1,033 s each on 16 vCPUs (AMD EPYC, Intel Xeon)."]}